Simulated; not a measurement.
{"formula": "GeO2", "space_group": "C222_1", "property": "orbital make-up of the electronic states", "method": {"name": "r²SCAN, with Löwdin's projections of the states", "program": "our DFT code", "known_error": "In our tests on 61 crystals, our DFT code and VASP agreed within 0.05 eV on a centre and 1 point on a share nine times in ten, but another choice of orbitals often changes a share by 10 to 60% of itself, and typically moves a centre by 0.1 eV, or by 0.3 for an early metal's d and 0.7 for a metal's p."}, "notes": ["Our DFT code projects the states on free atoms' orbitals, made orthogonal by Löwdin's method, and our own script averages over energy, so counts and shares are approximate.", "A shell's centre is the mean energy of the middle 80% of its filled states, over all its element's atoms, and its marks are the means around their 10% and 90% points. Its count includes its share of the bonds, so a formally empty shell has one too.", "What a shell has below the lowest energy that is counted, as in the 2s bands of N, O and F, is left out, so its count can be short.", "Energies are from the valence-band top, and states are counted down to −12 eV, or −17 for Ge 4s. A shell may have gaps between its marks, so its centre is a mean and needn't be a level. Weight in a distant band can pull a mark far out, and the centre too.", "The shares of the highest filled and the lowest empty state are means over any states that are degenerate with them. Those within 0.3 eV can differ, since a flatter band nearby can outweigh that state.", "The rest of the states lies in shells that aren't named, such as most elements' outer s, or in no orbital, as between the atoms.", "The remaining notes are on the crystal's structure and ground state.", "The gap in r²SCAN is typically 20 to 30% too narrow, by our tests."], "values": {"filled_shells": {"Ge 4s": {"electrons_per_atom": 0.5, "centre_eV": -7.33, "lower_mark_eV": -8.7, "upper_mark_eV": -4.5}, "Ge 4p": {"electrons_per_atom": 0.9, "centre_eV": -3.78, "lower_mark_eV": -6.1, "upper_mark_eV": -1.5}, "O 2p": {"electrons_per_atom": 5.0, "centre_eV": -1.89, "lower_mark_eV": -5.9, "upper_mark_eV": -0.3}}, "shares_within_0.3_eV_of_the_valence_band_top_percent": {"O 2p": 98, "the rest": 1}, "shares_within_0.3_eV_of_the_conduction_band_bottom_percent": {"Ge 4s": 57, "O 2p": 17, "Ge 4p": 3, "the rest": 23}, "shares_of_the_highest_filled_state_percent": {"O 2p": 99, "the rest": 1}, "shares_of_the_lowest_empty_state_percent": {"Ge 4s": 60, "O 2p": 17, "the rest": 23}}, "structure": {"cell": {"a": 5.017, "b": 9.028, "c": 8.578}, "sites": [["Ge", "8c", 0.1165, 0.1622, 0.4367], ["O", "4a", 0.7284, 0, 0], ["O", "4b", 0, 0.1375, 0.25], ["O", "8c", 0.1443, 0.1981, 0.9338]], "relaxed_in": "r²SCAN", "starting_structure": "a calculated one from the Alexandria database"}, "ground_state": {"method": "r²SCAN", "program": "our DFT code", "energy_above_hull_meV_per_atom": 100, "magnetic_order": "none"}, "notes_on_the_results": {"notes": ["The remaining notes are on the crystal's structure and ground state.", "The crystal lies 100 meV per atom above another structure of this formula, one from the Materials Project in space group P4_2/mnm."]}, "run_times": {"this_property": ["Our DFT code, r²SCAN single point with density of states (12 atoms, 108 k-points, 1,183-point k-mesh for the density of states): 18 s on 16 vCPUs (AMD EPYC)."]}}